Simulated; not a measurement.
{"formula": "Co3Ir", "space_group": "Pmm2", "property": "phonon-limited electrical resistivity", "method": {"name": "Harmonic phonons and their coupling to each spin's electrons by linear response in PBEsol, without spin–orbit coupling, and then the Boltzmann equation with the spins held in the ground state's order, whose result our own script scales to the converged plasma energies", "program": "dft", "known_error": "It leaves out magnons and disorder of the spins, and in our tests it gave 0.24 to 0.79 times the measured resistivities of seven magnets that are ordered at 300 K, and Fe's current a polarisation of 21%, against 77% measured in a film (arXiv:2412.20531)."}, "notes": ["Co and Ir are ordered here on sites with like surroundings, over which a real sample may mix them at random. The resistivity is the ordered model's. Scattering by disorder is left out, and can far outweigh the phonons', so the disordered alloy's may be many times higher.", "The mesh of phonons stands for a supercell 12 Å wide.", "The resistivity that is given without an axis is the inverse of the conductivity's mean over directions, any mean free path is a mean too, and each plasma energy a root mean square.", "Magnons and disorder of the spins are left out. They add to the resistivity and mix the two spins' currents, the more so the nearer the ordering temperature is, which isn't calculated here. Spin–orbit coupling, which mixes the spins, is left out too, and may matter with Ir.", "A magnet's phonons are interpolated plainly, with no correction from the mesh for the Fermi surface, which can put λ a fifth or more off.", "These numbers are for spins that are held in order, which can itself make directions differ. If the real crystal orders only below 300 K, or not at all, then at 300 K its current isn't polarised, and any disordered moments may scatter more than the phonons do.", "It's in PBEsol since we don't run r²SCAN's linear response on magnets.", "The remaining notes are on the crystal's structure and ground state.", "r²SCAN puts the magnetic metals Cr, Fe and Co too low in energy beside many of their compounds, so one that has been made can seem unstable, most of all where that element is among its competing phases.", "r²SCAN can give a metal moments that are too large, or that the real one lacks, and can choose the wrong order."], "caution": "Some of these results are doubtful; see the notes after them.", "structure": {"cell": {"a": 2.62, "b": 4.111, "c": 4.383}, "sites": [["Co", "1a", 0, 0, 0], ["Co", "1b", 0, 0.5, 0.3378], ["Co", "1c", 0.5, 0, 0.4806], ["Ir", "1d", 0.5, 0.5, 0.837]], "relaxed_in": "r²SCAN", "starting_structure": "a calculated one from the Alexandria database"}, "values": {"resistivity_300K_microohm_cm": 17, "resistivity_by_axis_300K_microohm_cm": {"a": 14, "b": 18, "c": 21}, "current_weighted_mean_free_path_300K_nm": 5.0, "currents_spin_polarisation_towards_the_majority_percent": 12, "largest_size_of_that_polarisation_along_any_direction_percent": 30, "carriers_by_spin": {"majority": {"plasma_energy_eV": 3.6, "states_at_fermi_level_per_eV_per_atom": 0.53, "electron_phonon_coupling_lambda": 0.3, "transport_electron_phonon_coupling": 0.35}, "minority": {"plasma_energy_eV": 3.6, "states_at_fermi_level_per_eV_per_atom": 0.56, "electron_phonon_coupling_lambda": 0.42, "transport_electron_phonon_coupling": 0.45}}}, "ground_state": {"method": "r²SCAN", "program": "dft", "energy_above_hull_meV_per_atom": 31, "magnetic_order": "ferromagnetic"}, "notes_on_the_results": {"notes": ["The values aren't for the structure given, but for the one to which it relaxes again in PBEsol, where its volume is 3.3% smaller. The moments within its atoms' spheres are 25% below the ground state's, and its net moment is 4.68 μB per formula unit, against the ground state's 6.08.", "The current is shared between the spins by Ziman's formula, as if only phonons scattered, and no collision flipped a spin. Its polarisation is then +12% in the mean over directions, and runs from −13% to +30% with the direction.", "Any mean free path isn't scaled to the converged plasma energies, and its convergence wasn't checked. With an eighth of the points on the mesh for the Fermi surface, the resistivity differs by up to 4%. For any spin that carries much of the current, the full mesh's density of states is within 3% of the converged one. The phonons' own mesh wasn't refined. The phonons were calculated directly at none of the wavevectors that would double the primitive cell, so an instability there could be missed.", "The remaining notes are on the crystal's structure and ground state.", "Another structure of this formula, one built by analogy with a form of Mn₃Ir, in space group P6_3/mmc, lies 15 meV per atom below the crystal."]}, "run_times": {"this_property": ["PBEsol single point (4 atoms, 180 k-points, spin-polarised): 11 s on 4 vCPUs (Intel Xeon).", "PBEsol relaxation (4 atoms, 770 k-points, spin-polarised, 6 steps): 33 s on 4 vCPUs (Intel Xeon).", "PBEsol relaxation (4 atoms, 4,488 k-points, spin-polarised, 6 steps): 23 s on 16 vCPUs (AMD EPYC).", "PBEsol DFPT electron–phonon coupling with its ground state and Boltzmann resistivity (4 atoms, 1,215 k-points, 45-point q-mesh, 23,040-point fine k- and q-mesh, spin-polarised): 45 min on 60 vCPUs (Intel Xeon).", "Together these used 45 vCPU-hours."]}}